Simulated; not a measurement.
{"formula": "Tl2SnClF5", "space_group": "I4mm", "property": "band gap", "method": {"name": "HSE06, without phonons or spin–orbit coupling, but for the values that name the coupling", "program": "dft", "known_error": "In our tests on ten halides of Tl or Pb, HSE06 without spin–orbit coupling missed the measured gap by 0.3 eV on average, either way."}, "notes": ["The change that spin–orbit coupling makes to the gap is from HSE06 made self-consistent with it.", "In our tests on five halides of Tl or Pb, HSE06's gap with the coupling was 0.4 to 1.0 eV narrower than the measured one.", "Coordinates of k are in the reciprocal axes of the conventional cell."], "caution": "The crystal's structure or ground state is in some doubt; see the notes after the results.", "structure": {"cell": {"a": 6.462, "c": 8.181}, "sites": [["Tl", "4b", 0, 0.5, 0], ["Sn", "2a", 0, 0, 0.2463], ["Cl", "2a", 0, 0, 0.9527], ["F", "2a", 0, 0, 0.4858], ["F", "8c", 0.2166, 0.2166, 0.2466]], "relaxed_in": "r²SCAN+rVV10", "starting_structure": "a calculated one from the Alexandria database"}, "values": {"band_gap_eV": 4.92, "gap_type": "indirect", "valence_top_at": "zone-boundary point k = (0.5, 0.5, 0)", "conduction_bottom_at": "zone-boundary point k = (0, 0, 1)", "least_direct_gap_eV": 5.16, "least_direct_gap_at": "zone-boundary point k = (0.5, 0.5, 0)", "band_gap_with_spin_orbit_eV": 4.73, "least_direct_gap_with_spin_orbit_eV": 4.98}, "ground_state": {"method": "r²SCAN+rVV10", "program": "dft", "energy_above_hull_meV_per_atom": 46, "band_gap_eV": 4.22, "band_gap_with_spin_orbit_eV": 4.01, "magnetic_order": "none"}, "notes_on_the_results": {"notes": ["The remaining notes are on the crystal's structure and ground state.", "The crystal's strongest bonds, judged by their lengths, formed layers before its relaxation, and now form a three-dimensional network."]}, "run_times": {"this_property": ["HSE06 single point with band energies, 2 runs (9 atoms, 3×3×3 k-mesh): 9 s (bands at 5 k-points) and 13 s (bands at 3 k-points) on 16 vCPUs.", "HSE06+SOC single point with band energies (9 atoms, 3×3×3 k-mesh, bands at 3 k-points): 2.1 min on 16 vCPUs (Intel Xeon).", "Together these used 40 vCPU-minutes."]}}